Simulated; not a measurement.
{"formula": "MgHgI3", "space_group": "C2/m", "property": "electric field gradients and quadrupole couplings", "method": {"name": "r²SCAN+rVV10", "program": "dft", "known_error": "These runs use's own PAW data, which differ from the ground state's."}, "notes": ["The gradients are for atoms at rest. Vzz is the tensor's principal value of largest size. A coupling is the size of eQVzz/h, for the isotope's tabulated quadrupole moment Q (Stone, IAEA, INDC(NDS)-0833, 2021). A site's number counts its element's sites in the structure's order.", "Spin–orbit coupling is left out, which can move the gradients at and beside Hg and I. In our tests it moved some heavy elements' by next to nothing, and Bi's in Bi₂Se₃ by over half.", "We haven't compared a gradient at Hg with measurement, so the known error doesn't cover it.", "The remaining notes are on the crystal's structure and ground state.", "The gap of a halide in r²SCAN+rVV10 is typically 25 to 35% too narrow, by our tests.", "With spin–orbit coupling a gap in r²SCAN+rVV10 is usually too narrow, so it needn't be nearer the real one than the gap without."], "caution": "The crystal's structure or ground state is in some doubt; see the notes after the results.", "values": {"sites": {"Mg": {"Vzz_1e21_V_per_m2": 0.78, "asymmetry": 0.22, "isotope": "25Mg", "quadrupole_coupling_size_MHz": 3.75, "highest_NQR_line_MHz": 1.11}, "Hg": {"Vzz_1e21_V_per_m2": -30.5, "asymmetry": 0.61, "Vzz_axis": "towards a neighbouring Hg", "isotope": "201Hg", "quadrupole_coupling_size_MHz": 285, "highest_NQR_line_MHz": 151}, "I1": {"Vzz_1e21_V_per_m2": -35.0, "asymmetry": 0.26, "isotope": "127I", "quadrupole_coupling_size_MHz": 582, "highest_NQR_line_MHz": 172}, "I2": {"Vzz_1e21_V_per_m2": -4.76, "asymmetry": 0.7, "isotope": "127I", "quadrupole_coupling_size_MHz": 79.2, "highest_NQR_line_MHz": 22.0}, "I3": {"Vzz_1e21_V_per_m2": -27.9, "asymmetry": 0.29, "isotope": "127I", "quadrupole_coupling_size_MHz": 464, "highest_NQR_line_MHz": 137}}}, "structure": {"cell": {"a": 20.397, "b": 4.177, "c": 9.228, "beta": 107.2}, "sites": [["Mg", "4i", 0.171, 0, 0.5465], ["Hg", "4i", 0.4623, 0, 0.0927], ["I", "4i", 0.1221, 0, 0.8324], ["I", "4i", 0.2328, 0, 0.298], ["I", "4i", 0.4221, 0, 0.5861]], "relaxed_in": "r²SCAN+rVV10", "starting_structure": "a calculated one from the Alexandria database"}, "ground_state": {"method": "r²SCAN+rVV10", "program": "dft", "energy_above_hull_meV_per_atom": 66, "magnetic_order": "none"}, "notes_on_the_results": {"notes": ["The remaining notes are on the crystal's structure and ground state.", "The crystal's relaxation moved far from the starting structure.", "The crystal's strongest bonds, judged by their lengths, formed chains before its relaxation, and now form a three-dimensional network."]}, "run_times": {"this_property": ["r²SCAN+rVV10 single point with electric field gradients (10 atoms, 108 k-points): 47 s on 4 vCPUs (Intel Xeon)."]}}